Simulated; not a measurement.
{"formula": "CsTaN2", "space_group": "I-42d", "property": "Bader charges", "method": {"name": "r²SCAN, with Bader's analysis of the density", "program": "our DFT code", "known_error": "In our tests on over 100 crystals, our DFT code's and VASP's mean charges of an element differed by 0.01 e in the median, and by about 0.3 e at most, in perchlorates, where our DFT code's match a calculation with all the electrons."}, "notes": ["A Bader charge is not an oxidation state: in a salt it's usually smaller, and in an alloy it also counts how the atoms share the space.", "Our own script averages the atoms' charges, and gives any maximum of the density on a bond between two like atoms of a non-metal or metalloid to those atoms.", "The values leave out spin–orbit coupling.", "The remaining notes are on the crystal's structure and ground state.", "The gap in r²SCAN is typically 20 to 30% too narrow, by our tests."], "structure": {"cell": {"a": 6.212, "c": 8.834}, "sites": [["Cs", "4a", 0, 0, 0], ["Ta", "4b", 0, 0, 0.5], ["N", "8d", 0.4514, 0.25, 0.125]], "relaxed_in": "r²SCAN", "starting_structure": "a calculated one from the Materials Project"}, "values": {"mean_charges_e": {"Cs": 0.8, "Ta": 2.49, "N": -1.65}, "mean_basin_volumes_Å3": {"Cs": 33.7, "Ta": 12.3, "N": 19.6}}, "ground_state": {"method": "r²SCAN", "program": "our DFT code", "energy_above_hull_meV_per_atom": 0, "magnetic_order": "none"}, "run_times": {"this_property": ["Our DFT code, r²SCAN single point with Bader charges (8 atoms, 6×6×6 k-mesh): 21 s on 4 vCPUs (Intel Xeon)."]}}